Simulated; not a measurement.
{"series": "A molecule breaks one of a surface atom's bonds (the etchant: H₂O; the proton's relay: none; the surface: Ge(110), with one H on each top Ge atom; the site: 1; the bond: to *GeH (a chain bond); the atom's bonds to the solid: 3)", "what_changes": "the atom's end groups", "about": "These values are gathered from the members' own records, and the series may have further members that aren't given here. A pair of members is compared in the methods that have both. The methods disagree on it if two put it in opposite orders, each by more than any stated margin, and it's otherwise too close to tell if one is within that margin. Signs are counted likewise. A percentage is null where the mean size is within the margin. Agreement between methods doesn't show that they're right.", "quantities": [{"quantity": "the barrier from the lowest earlier minimum on the surface to the saddle, in eV"}, {"quantity": "the largest rise on the whole way from the reactants to the products, any desorption included, in eV"}, {"quantity": "the saddle's energy from the gas, in eV"}, {"quantity": "the adsorption energy, in eV", "methods_and_checks": ["Plane-wave PAW DFT on slabs in VASP 6.6.1, with no zero-point terms. A learned potential proposed the structures, r²SCAN+rVV10 converged them, and any other method is a single point on those. Where 17 saddles from the same search were set against experiments, mostly for small molecules on silicon and metals, r²SCAN+rVV10's energy from the gas was off by 0.38 eV on average (70% of their mean size), and too low in 16. Against seven measured activation energies of eliminations from silanes, halodisilanes and germanes in the gas, r²SCAN+rVV10 with zero-point terms was off by 0.18 eV on average (8%), and missed our mark on the changes between like reactions (0.28 eV off, or about 100% of their mean size). On those molecules ωB97M-V (7%) and CCSD(T) (5%) met our marks. The highest step of one atom's removal didn't predict the measured activation energies of eight whole etches of Si and SiO₂, and missed our mark. Three of those, all by halogens or their atoms, had a stage for which no path to a stable product was found, and the other five were off by 0.8 eV on average (about 80%). These checks, and any counts of repeated searches, are from calculations in our DFT code, another code. The quickest 26 of 28 steps that were searched afresh in both codes had the same sort of outcome, though in one a search found only a part of the path. Their r²SCAN+rVV10 barriers and other energies differed by a mean 0.018 eV (under 2%), and by at most 0.05 eV but for two reaction energies (0.13 and 0.28 eV), whose searches probably found different products. The other 2 weren't compared. RPBE has no dispersion term, so can put a state that dispersion binds, as it does a large adsorbed molecule, far too high. The methods' agreement is therefore also counted without it. A value “on a cluster” is a hybrid's on the slab, corrected to the named method on a cluster that is cut from it, and so isn't independent of that hybrid's."], "agreement": {"margin": 0.03, "all methods but RPBE and ωB97M-V on a cluster": {"on_each_pair's_order": {"agree": 22, "disagree": 0, "too_close_to_tell": 6}}, "all methods": {"on_each_pair's_order": {"agree": 17, "disagree": 3, "too_close_to_tell": 8}}, "HSE06-D3(BJ) against r²SCAN+rVV10": {"on_each_pair's_order": {"agree": 23, "disagree": 0, "too_close_to_tell": 5}, "mean_difference": 0.025, "mean_absolute_difference_as_percent_of_the_mean_size": 9.3}, "rev-vdW-DF2 against r²SCAN+rVV10": {"on_each_pair's_order": {"agree": 23, "disagree": 0, "too_close_to_tell": 5}, "mean_difference": 0.02, "mean_absolute_difference_as_percent_of_the_mean_size": 7.4}, "RPBE against r²SCAN+rVV10": {"on_each_pair's_order": {"agree": 19, "disagree": 3, "too_close_to_tell": 6}, "mean_difference": 0.236, "mean_absolute_difference_as_percent_of_the_mean_size": 87.5}, "ωB97M-V on a cluster against r²SCAN+rVV10": {"on_each_pair's_order": {"agree": 23, "disagree": 0, "too_close_to_tell": 5}, "mean_difference": 0.0237, "mean_absolute_difference_as_percent_of_the_mean_size": 8.8}}}, {"quantity": "the reaction energy, in eV", "methods_and_checks": ["Plane-wave PAW DFT on slabs in VASP 6.6.1, with no zero-point terms. A learned potential proposed the structures, r²SCAN+rVV10 converged them, and any other method is a single point on those. Where 17 saddles from the same search were set against experiments, mostly for small molecules on silicon and metals, r²SCAN+rVV10's energy from the gas was off by 0.38 eV on average (70% of their mean size), and too low in 16. Against seven measured activation energies of eliminations from silanes, halodisilanes and germanes in the gas, r²SCAN+rVV10 with zero-point terms was off by 0.18 eV on average (8%), and missed our mark on the changes between like reactions (0.28 eV off, or about 100% of their mean size). On those molecules ωB97M-V (7%) and CCSD(T) (5%) met our marks. The highest step of one atom's removal didn't predict the measured activation energies of eight whole etches of Si and SiO₂, and missed our mark. Three of those, all by halogens or their atoms, had a stage for which no path to a stable product was found, and the other five were off by 0.8 eV on average (about 80%). These checks, and any counts of repeated searches, are from calculations in our DFT code, another code. The quickest 26 of 28 steps that were searched afresh in both codes had the same sort of outcome, though in one a search found only a part of the path. Their r²SCAN+rVV10 barriers and other energies differed by a mean 0.018 eV (under 2%), and by at most 0.05 eV but for two reaction energies (0.13 and 0.28 eV), whose searches probably found different products. The other 2 weren't compared. RPBE has no dispersion term, so can put a state that dispersion binds, as it does a large adsorbed molecule, far too high. The methods' agreement is therefore also counted without it. A value “on a cluster” is a hybrid's on the slab, corrected to the named method on a cluster that is cut from it, and so isn't independent of that hybrid's."], "agreement": {"margin": 0.03, "all methods but RPBE and ωB97M-V on a cluster": {"on_each_pair's_order": {"agree": 26, "disagree": 0, "too_close_to_tell": 2}}, "all methods": {"on_each_pair's_order": {"agree": 23, "disagree": 2, "too_close_to_tell": 3}}, "HSE06-D3(BJ) against r²SCAN+rVV10": {"on_each_pair's_order": {"agree": 26, "disagree": 0, "too_close_to_tell": 2}, "mean_difference": 0.146, "mean_absolute_difference_as_percent_of_the_mean_size": 15.1}, "rev-vdW-DF2 against r²SCAN+rVV10": {"on_each_pair's_order": {"agree": 26, "disagree": 0, "too_close_to_tell": 2}, "mean_difference": 0.07, "mean_absolute_difference_as_percent_of_the_mean_size": 7.2}, "RPBE against r²SCAN+rVV10": {"on_each_pair's_order": {"agree": 23, "disagree": 2, "too_close_to_tell": 3}, "mean_difference": 0.665, "mean_absolute_difference_as_percent_of_the_mean_size": 68.6}, "ωB97M-V on a cluster against r²SCAN+rVV10": {"on_each_pair's_order": {"agree": 13, "disagree": 0, "too_close_to_tell": 2}, "mean_difference": 0.00167, "mean_absolute_difference_as_percent_of_the_mean_size": 3.1}}}]}